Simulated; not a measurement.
{"material": "amorphous SiO₂/largely crystalline HfO₂ with an oxide layer of 50% Ga and 50% Lu", "family": "dipole layers between amorphous silica and largely crystalline hafnia", "design": {"dopant": "Ga", "codopant": "Lu", "share": 50}, "added_cations_1e14_per_cm2": {"Ga": 3.63, "Lu": 3.63}, "method": "Learned potentials made this structure. NEP89 quenched the two films, and PET-MAD relaxed them, and then, with every mass set to 25 u, melted the middle of the stack at 5000 K, held it at 3200 K for 4.5 ps, cooled it to 1400 K in 9 ps and then to 100 K, and relaxed it. r²SCAN at 500 eV (PAW, Γ point, dipole correction) then relaxed it for up to 12 steps, towards 0.12 eV/Å. Atoms tagged 0 stayed where the potentials put them, and those tagged 2 moved as one body. The undoped stacks' and crystalline oxides' values were calculated beforehand in the DFT code, with the same PAW files. A threshold shift is the vacuum step of a blank, which is the same stack with a layer of HfO₂, less this stack's.", "check_against_measurements": "This method missed its check: for six elements, differences between mean shifts were 0.32 V off, where 0.25 was allowed and predicting no change gives 0.44. That supports a large change's direction, and not its size. The other quantities are unchecked. No measured shift was compared for Ga. No measured shift was compared for Lu.", "limits": "There is no silicon channel, gate metal or fixed charge, and the layer was put at the interface by hand. The potentials have no explicit long-range electrostatics. PET-MAD's energies favour large dipoles more than r²SCAN's do, so it probably exaggerates differences between layers. The slab's free faces can set its gap. The melt's height is fixed by an assumed volume for each oxide, which the added thickness mostly repeats.", "note": "This is one small glass. Its step scatters from glass to glass by 0.6 to 1.2 V, depending on the layer, so only the mean of many is a prediction. A state's shares are as the DFT code divides it among the atoms, and another division would give other shares.", "zero_of_the_shifts": "The blank only adds HfO₂ to HfO₂, which should shift nothing, yet its vacuum step lies 0.26 ± 0.05 V from that of the stack with no layer, for an unknown cause. So the zero of these shifts is unsure by about that much, and those from the blank were mostly more negative than the measured ones.", "threshold_shift_of_all_cells_V": {"mean": 0.022, "standard_error": 0.071, "cells": 127, "mean_from_the_stack_with_no_layer": 0.288}, "r2SCAN": {"vacuum_step_hafnia_less_silica_eV": -1.913, "slab_gap_eV": 3.831, "highest_filled_state_shares": {"O": 0.94, "Si": 0.01, "Hf": 0.01, "Lu": 0.02, "Ga": 0.02}, "lowest_empty_state_shares": {"O": 0.4, "Si": 0.0, "Hf": 0.6, "Lu": 0.0, "Ga": 0.0}, "threshold_shift_V": 0.253, "largest_force_left_eV_per_angstrom": 0.072, "dopants": {"Ga": {"effective_coordination_number": 4.32, "oxygen_bond_angstrom": 1.89, "share_of_its_oxygens_on_Si": 0.41, "share_of_its_oxygens_on_Hf": 0.65}, "Lu": {"effective_coordination_number": 5.42, "oxygen_bond_angstrom": 2.21, "share_of_its_oxygens_on_Si": 0.43, "share_of_its_oxygens_on_Hf": 0.62}}, "Si_O_Si_bridges": 41, "oxygens_on_one_Si": 14, "O_O_bonds": 0}, "structure_from_the_learned_potentials": {"cell_angstrom": [10.5, 10.5, 29.0], "elements": "O O O O O O Si O O O O Si O Si O O O O O O Si Si O O O Si O O Si Si O O Si O O O Si Si O O O Si O Si O Si O O O O O Si Si Si O O Si Si O Si O Si O Si O O O Si O O O Si O Hf Hf O O Hf O Hf Hf O O Hf O O Hf O O O O O Hf Hf Hf O O O O O O Hf O Hf O O O Hf O Hf O Hf Hf Hf O O Hf O O O O O O Hf O O O O O O O O Hf O O O Hf Hf O O Hf Hf O O O Lu Ga Lu Ga Ga O Lu O O O O O Ga Lu O O O O O", "tags": "01110010100100101010101110010100001011001011010001100111001001001101110112221122112222222111111122212222122211122111112121111222112112212122211111111111111111111111", "positions_angstrom": [[5.513, 0.102, 5.62], [9.511, 0.571, 9.748], [10.306, 6.189, 12.176], [6.086, 7.261, 10.593], [1.048, 9.253, 6.384], [4.401, 6.578, 8.509], [4.351, 3.287, 9.728], [0.268, 1.223, 5.579], [3.479, 1.175, 12.948], [9.171, 1.807, 7.566], [7.974, 6.078, 5.451], [5.182, 9.135, 14.423], [6.774, 4.021, 6.43], [9.333, 6.546, 8.193], [7.898, 2.092, 11.091], [2.059, 8.61, 8.698], [8.505, 10.101, 11.925], [5.366, 3.629, 8.511], [9.271, 6.562, 9.817], [2.837, 3.448, 9.071], [5.046, 7.739, 9.449], [8.251, 4.642, 6.23], [4.756, 4.324, 10.931], [8.153, 4.743, 11.501], [3.89, 4.065, 13.449], [6.03, 10.327, 8.635], [4.247, 4.987, 6.467], [6.724, 0.081, 10.053], [10.263, 1.562, 8.718], [2.418, 8.938, 10.232], [8.074, 7.434, 7.638], [4.642, 2.486, 6.212], [9.298, 1.867, 5.945], [9.106, 3.44, 5.508], [2.315, 10.454, 10.799], [2.879, 0.58, 6.119], [3.013, 1.319, 11.443], [1.312, 6.352, 11.589], [4.71, 0.629, 8.094], [7.489, 8.835, 5.524], [9.206, 2.881, 13.741], [4.408, 0.924, 6.504], [8.019, 7.204, 12.222], [9.826, 2.534, 15.176], [7.22, 0.104, 7.581], [5.144, 4.432, 12.508], [5.75, 8.758, 8.397], [9.016, 5.047, 7.619], [2.831, 7.26, 6.563], [1.906, 2.586, 11.386], [0.188, 8.871, 14.0], [1.318, 0.357, 6.5], [1.547, 7.996, 7.29], [1.575, 3.544, 10.091], [1.504, 7.879, 11.074], [1.487, 5.11, 10.554], [7.268, 7.373, 6.205], [4.265, 6.544, 6.887], [5.577, 8.357, 15.789], [5.257, 3.793, 6.898], [1.049, 0.831, 8.037], [6.37, 7.236, 12.181], [5.643, 7.14, 6.244], [7.098, 10.354, 5.969], [4.249, 1.829, 10.471], [3.969, 8.51, 10.379], [0.276, 7.023, 7.573], [8.172, 0.578, 10.718], [5.645, 5.955, 12.816], [0.245, 2.979, 9.383], [8.124, 0.929, 5.307], [8.918, 6.102, 11.342], [0.352, 10.03, 17.898], [0.428, 1.842, 23.262], [0.429, 7.096, 23.26], [5.681, 2.995, 23.684], [9.128, 9.938, 20.056], [5.504, 3.258, 18.126], [9.182, 8.246, 23.685], [9.18, 9.682, 22.156], [0.201, 0.662, 19.487], [4.176, 7.37, 18.307], [2.174, 8.244, 23.686], [7.428, 7.098, 23.265], [7.428, 0.592, 21.676], [3.928, 0.592, 21.674], [2.179, 4.431, 22.163], [5.679, 8.246, 23.693], [9.179, 5.804, 23.634], [5.612, 4.94, 19.974], [2.14, 7.206, 19.835], [0.805, 4.709, 17.975], [3.74, 5.862, 19.561], [0.52, 6.054, 19.584], [7.438, 0.481, 19.533], [9.178, 7.049, 19.586], [7.432, 3.318, 21.869], [3.929, 5.844, 21.678], [0.432, 5.835, 21.681], [4.023, 9.929, 17.908], [0.43, 3.309, 21.871], [3.928, 7.094, 23.265], [5.676, 0.554, 23.63], [2.178, 9.679, 22.155], [6.197, 8.525, 13.204], [0.429, 8.559, 21.862], [2.182, 5.802, 23.635], [5.68, 4.435, 22.159], [8.734, 2.436, 16.415], [4.09, 0.546, 19.53], [2.181, 4.633, 20.072], [5.678, 9.683, 22.161], [9.182, 4.433, 22.162], [7.562, 5.696, 19.535], [3.908, 4.589, 17.902], [9.306, 4.55, 19.96], [10.438, 9.888, 15.908], [5.718, 9.752, 19.984], [2.177, 2.991, 23.692], [5.877, 2.291, 16.384], [3.929, 3.317, 21.874], [7.345, 4.046, 18.31], [2.161, 10.241, 19.913], [2.278, 3.308, 17.522], [2.907, 3.048, 15.661], [9.178, 0.552, 23.629], [3.93, 8.566, 21.876], [0.428, 0.585, 21.677], [8.427, 0.083, 15.043], [5.857, 1.838, 19.499], [7.428, 5.845, 21.681], [0.698, 2.263, 18.338], [1.936, 7.951, 14.314], [9.179, 2.994, 23.689], [5.677, 5.804, 23.633], [5.602, 0.195, 14.715], [7.429, 1.848, 23.258], [9.393, 3.499, 18.051], [7.428, 8.566, 21.874], [2.177, 0.549, 23.627], [3.928, 1.844, 23.259], [5.625, 8.628, 17.729], [0.515, 7.225, 17.808], [9.04, 5.55, 17.15], [0.323, 1.263, 15.28], [2.189, 8.659, 18.176], [0.267, 5.803, 16.52], [1.949, 4.382, 14.194], [8.949, 7.443, 17.726], [7.973, 3.199, 12.462], [9.077, 8.372, 16.196], [4.56, 2.165, 14.447], [8.891, 1.844, 19.207], [3.693, 8.789, 13.928], [7.03, 7.244, 18.296], [6.988, 10.34, 17.636], [6.201, 3.325, 13.11], [7.078, 0.838, 16.02], [8.548, 9.042, 13.595], [2.222, 6.24, 12.912], [0.28, 3.852, 15.59], [1.62, 6.171, 15.349], [1.797, 8.931, 16.023], [3.574, 2.147, 18.47]]}, "structure_after_r2SCAN": {"cell_angstrom": [10.5, 10.5, 29.0], "elements": "O O O O O O Si O O O O Si O Si O O O O O O Si Si O O O Si O O Si Si O O Si O O O Si Si O O O Si O Si O Si O O O O O Si Si Si O O Si Si O Si O Si O Si O O O Si O O O Si O Hf Hf O O Hf O Hf Hf O O Hf O O Hf O O O O O Hf Hf Hf O O O O O O Hf O Hf O O O Hf O Hf O Hf Hf Hf O O Hf O O O O O O Hf O O O O O O O O Hf O O O Hf Hf O O Hf Hf O O O Lu Ga Lu Ga Ga O Lu O O O O O Ga Lu O O O O O", "tags": "01110010100100101010101110010100001011001011010001100111001001001101110112221122112222222111111122212222122211122111112121111222112112212122211111111111111111111111", "positions_angstrom": [[5.513, 0.102, 5.62], [9.523, 0.529, 9.714], [10.353, 6.154, 12.148], [6.08, 7.191, 10.547], [1.048, 9.253, 6.384], [4.401, 6.578, 8.509], [4.349, 3.288, 9.722], [0.268, 1.223, 5.579], [3.417, 1.15, 12.934], [9.171, 1.807, 7.566], [7.974, 6.078, 5.451], [5.198, 9.054, 14.295], [6.774, 4.021, 6.43], [9.333, 6.546, 8.193], [7.873, 2.033, 11.011], [2.059, 8.61, 8.698], [8.526, 10.028, 11.858], [5.366, 3.629, 8.511], [9.306, 6.578, 9.809], [2.837, 3.448, 9.071], [5.043, 7.742, 9.438], [8.251, 4.642, 6.23], [4.749, 4.331, 10.917], [8.232, 4.671, 11.406], [3.924, 4.016, 13.436], [6.03, 10.327, 8.635], [4.247, 4.987, 6.467], [6.714, 0.026, 10.056], [10.263, 1.562, 8.718], [2.427, 8.958, 10.223], [8.074, 7.434, 7.638], [4.642, 2.486, 6.212], [9.298, 1.867, 5.945], [9.106, 3.44, 5.508], [2.295, 10.486, 10.753], [2.879, 0.58, 6.119], [2.989, 1.333, 11.428], [1.34, 6.33, 11.498], [4.71, 0.629, 8.094], [7.489, 8.835, 5.524], [9.286, 2.788, 13.557], [4.408, 0.924, 6.504], [8.031, 7.106, 12.172], [9.836, 2.373, 14.998], [7.22, 0.104, 7.581], [5.163, 4.393, 12.487], [5.75, 8.758, 8.397], [9.016, 5.047, 7.619], [2.831, 7.26, 6.563], [1.914, 2.655, 11.403], [0.249, 8.783, 13.816], [1.318, 0.357, 6.5], [1.547, 7.996, 7.29], [1.566, 3.556, 10.059], [1.529, 7.895, 11.092], [1.434, 5.142, 10.404], [7.268, 7.373, 6.205], [4.265, 6.544, 6.887], [5.587, 8.241, 15.639], [5.257, 3.793, 6.898], [1.049, 0.831, 8.037], [6.387, 7.163, 12.119], [5.643, 7.14, 6.244], [7.098, 10.354, 5.969], [4.238, 1.838, 10.477], [3.979, 8.528, 10.374], [0.276, 7.023, 7.573], [8.179, 0.521, 10.671], [5.69, 5.899, 12.807], [0.235, 2.964, 9.394], [8.124, 0.929, 5.307], [8.966, 6.045, 11.303], [0.39, 9.898, 17.695], [0.46, 1.648, 23.035], [0.46, 6.903, 23.033], [5.713, 2.801, 23.457], [9.161, 9.773, 19.833], [5.522, 3.134, 17.998], [9.214, 8.053, 23.458], [9.211, 9.488, 21.929], [0.226, 0.515, 19.278], [4.2, 7.24, 18.129], [2.205, 8.05, 23.459], [7.46, 6.904, 23.038], [7.46, 0.399, 21.449], [3.959, 0.399, 21.446], [2.21, 4.237, 21.936], [5.71, 8.052, 23.466], [9.21, 5.61, 23.407], [5.643, 4.751, 19.75], [2.157, 7.032, 19.639], [0.833, 4.6, 17.777], [3.765, 5.712, 19.347], [0.529, 5.907, 19.378], [7.48, 0.335, 19.321], [9.202, 6.897, 19.407], [7.464, 3.125, 21.642], [3.96, 5.65, 21.451], [0.463, 5.642, 21.454], [4.044, 9.812, 17.688], [0.462, 3.116, 21.644], [3.96, 6.901, 23.038], [5.707, 0.361, 23.403], [2.209, 9.486, 21.928], [6.228, 8.471, 13.096], [0.46, 8.366, 21.635], [2.213, 5.608, 23.408], [5.712, 4.241, 21.932], [8.705, 2.264, 16.205], [4.118, 0.399, 19.317], [2.222, 4.441, 19.835], [5.71, 9.489, 21.934], [9.214, 4.239, 21.935], [7.603, 5.529, 19.297], [3.948, 4.47, 17.697], [9.343, 4.381, 19.739], [10.493, 9.758, 15.716], [5.748, 9.57, 19.752], [2.208, 2.798, 23.464], [5.89, 2.157, 16.281], [3.96, 3.124, 21.647], [7.385, 3.868, 18.109], [2.192, 10.069, 19.708], [2.3, 3.2, 17.394], [2.88, 2.928, 15.534], [9.209, 0.358, 23.402], [3.961, 8.372, 21.649], [0.46, 0.392, 21.45], [8.483, -0.029, 14.903], [5.888, 1.671, 19.326], [7.459, 5.651, 21.454], [0.719, 2.134, 18.161], [1.963, 7.829, 14.122], [9.21, 2.8, 23.462], [5.708, 5.61, 23.406], [5.628, 0.108, 14.589], [7.46, 1.655, 23.031], [9.427, 3.352, 17.809], [7.459, 8.372, 21.647], [2.209, 0.356, 23.4], [3.959, 1.651, 23.032], [5.649, 8.502, 17.577], [0.512, 7.102, 17.613], [9.036, 5.423, 17.002], [0.368, 1.134, 15.09], [2.221, 8.511, 17.987], [0.251, 5.682, 16.325], [1.907, 4.193, 13.995], [8.972, 7.343, 17.542], [7.978, 3.144, 12.362], [9.127, 8.22, 15.973], [4.587, 2.104, 14.393], [8.919, 1.68, 18.97], [3.72, 8.697, 13.776], [7.063, 7.112, 18.105], [7.03, 10.188, 17.441], [6.226, 3.272, 13.045], [7.128, 0.738, 15.861], [8.587, 8.91, 13.489], [2.317, 6.102, 12.746], [0.236, 3.694, 15.501], [1.532, 6.029, 15.097], [1.842, 8.765, 15.844], [3.595, 2.036, 18.345]]}, "run_times": ["melt and quench of 2 cells with the learned potential PET-MAD, 64 runs (164 atoms): 2,019 to 6,539 s each on 4 vCPUs (AMD EPYC, Intel Xeon).", "r²SCAN relaxation, 128 runs (164 atoms): 152 to 1,283 s each on 16 vCPUs (AMD EPYC, Intel Xeon).", "HSE06 single point, 3 runs (164 atoms): 629 to 732 s each on 16 vCPUs (AMD EPYC)."]}